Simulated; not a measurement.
{"formula": "Ge", "space_group": "Fd-3m", "property": "the elastic constants, and the bulk, shear and Young's moduli", "method": {"name": "small strains, starting from the crystal as relaxed in OFR2", "program": "VASP 6.6.1", "run_in": "OFR2", "as_run": ["VASP strained the relaxed crystal, in OFR2."], "in_general": "The cell is strained slightly along each independent direction, its atoms are relaxed, and the elastic constants are read from the stresses, in the ground state's own method and magnetic order. The moduli are Hill's means for a dense polycrystal at 0 K. They say how a perfect crystal gives at first, and nothing of when it yields or breaks. Our DFT code, VASP or ABINIT gives the forces and stresses, and our own scripts fit the constants to them. Outside our DFT code they also relax the atoms, and they correct VASP's stress for its cutoff."}, "notes": ["VASP strained the relaxed crystal, in OFR2."], "values": {"bulk_modulus_in_GPa": 63, "shear_modulus_in_GPa": 55, "Young's_modulus_in_GPa": 127}, "structure": {"origin_choice": 2, "cell": {"a": 5.646}, "sites": [["Ge", "8a", 0.125, 0.125, 0.125]], "relaxed_in": "OFR2", "starting_structure": "a measured one from the Crystallography Open Database"}, "notes_on_the_results": {"notes": ["Elastic constants in GPa (atoms relaxed under strains of about 1%): C₁₁ = 117, C₁₂ = 35.8, C₄₄ = 66.7.", "A polycrystal, by Hill's mean: bulk modulus 62.8 GPa, shear modulus 54.6 GPa, Young's modulus 127 GPa, Poisson's ratio 0.16."]}, "run_times": {"this_calculation": ["The learned potential PET-OMat, finite-difference Hessian to precondition DFT's relaxation, 2 runs (2 atoms): 11 s each on 4 vCPUs (Intel Xeon).", "VASP, OFR2 relaxation in a fixed cell for the elastic constants, 2 runs (2 atoms, 21×21×21 k-mesh): 1.9 min (2 steps) and 3.1 min (3 steps) on 32 vCPUs (Intel Xeon).", "Together these used 2.7 vCPU-hours."]}}